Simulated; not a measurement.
{"subject": "Diffusion of Nb along the coincidence interface of Cu(111) with bcc Ta(110)", "series": ["Solutes and the host's own atoms diffusing along the coincidence interface of Cu(111) with bcc Ta(110), in which the moving element changes", "Diffusion of Nb along interfaces of Cu (fcc), in which the liner or cap changes"], "method": "Plane-wave PAW r²SCAN, at a cutoff of 450 eV, with no spin–orbit coupling, zero-point energy, tunnelling or entropy. The periodic cell has 138 sites and one defect, 8.8 Å from its images. Its size is fixed, as are the atoms at its second interface, 14.7 Å away through the Cu and 9.3 Å on the other side. The perfect crystal's cell has 108 sites, and meshes that are about as dense. A learned potential proposed the defect's forms and the hops between them, some of several atoms at once, from 4.5 Å into the Cu, where heights are negative, to 1.0 Å beyond the interface. The guest wasn't tried on the sites of the Ta or inside that, where it may lie lower. An optimiser of ours then relaxed on r²SCAN's forces the forms that might be lowest, and the forms and saddles of the lowest routes, aiming at 0.03 eV/Å, on 5 k-points and with a Gaussian smearing of 0.25 eV. It passed by those of the host's hops that the potential, corrected by the case's DFT results, put about 0.3 eV or more under their route's top. Hops in which atoms pass from site to site in a ring round the cell were left out. Each relaxed hop was traced from end to end, in steps that move no atom by more than about 1 Å, so a short one may have no points but its ends and its top. No frequencies were calculated. Each energy is a single point on 31 k-points, with a search for lower electronic states, extrapolated from a smearing of 0.15 eV. There the program solves a few k-points and interpolates to the rest, and the search's trials take a coarser mesh. The other methods are such single points on r²SCAN's deciding structures, on 31 k-points, scaled to their own volume of Cu: PBEsol (360 eV, lengths × 0.9964) and RPBE (360 eV, lengths × 1.0269). Lengths, charges and moments are r²SCAN's. A route is a chain of hops that carries Nb on without end, at least partly along the named direction, and its migration barrier is its highest point over that defect's lowest form. A guest and its vacancy or extra atom travel together, within about half the cell's width, so routes on which they part are left out. Each activation energy counts from the lowest state in its own cell, so where the interface binds the mover it can have a higher one than the crystal and still carry more. An activation energy adds the cost of forming that defect from the lowest state of Nb in the same cell, with the host's atoms taken from or given to the perfect crystal.", "known_errors": "In random cases without a gap, a second search, twice as hard and on another potential, changed the easiest direction's value by 0.03 eV on average (2% of the mean value), and by over 0.1 eV in 4 of 32, and the other direction's by 0.02 eV on average (1% of the mean value), and by over 0.1 eV in 3 of 32. In tests, mostly of metals' grain boundaries, a new search in a cell of about twice the area changed the easiest direction's value by 0.15 eV on average (8% of the mean value), and by over 0.1 eV in 7 of 12, and the other direction's by 0.13 eV on average (6% of the mean value), and by over 0.1 eV in 3 of 11. One ordered boundary or interface at 0 K isn't a real one, which is more disordered and has many routes.", "lab_check": "This sort missed its lab check, of activation energies along wires' interfaces. Differences between liners or caps were off by 0.39 eV, or 128% of their measured size. Real liners and caps are often amorphous, and ours are crystals.", "clean_interface": {"method": "r²SCAN", "surface_cells_of_wire_and_partner": [14, 10], "angle_between_their_shortest_lattice_vectors_deg": 10.2, "wire_strain_percent": 0, "partner_principal_strains_percent": [3.1, -2.7], "wire_thickness_A": 14.7, "partner_thickness_A": 9.2, "wire_atoms_in_a_full_layer": 14, "wire_atoms_added_at_the_interface": 0, "wires_outer_layers": [{"atoms": 14, "spacing_from_the_partners_first_layer_A": 2.31}], "pairs_across_the_interface": {"Cu-Ta": {"shortest_A": 2.53, "within_3.62_A": {"pairs_per_nm2": 58.1, "mean_A": 2.99}}}, "work_of_separation_J_m2": 3.49, "work_of_parting_one_layer_within_the_wire_J_m2": 3.08, "found_by": "learned potentials' searches over translations and the number of the wire's atoms, with the lowest forms relaxed in r²SCAN. The orientation and termination were chosen, and the interface was kept sharp."}, "doubts": ["Some of these results are doubtful; see the notes after them."], "in_the_perfect_crystal": [{"defect": "Nb on a site", "searched": {"PET-MAD": {"starts": 5, "forms": 1}, "r²SCAN": {"forms": 1}}, "forms": [{"form": "A", "Nb": {"neighbours_A": {"Cu": [2.59, 2.6, 2.6, 2.6, 2.6, 2.6, 2.6, 2.6, 2.6, 2.6, 2.6, 2.6]}, "next_atom_beyond_those_A": 3.57, "Voronoi_volume_A3": 12.4, "from_the_nearest_Cu_site_A": 0.0, "Bader_charge_e": 1.1, "moment_muB": 0.0}, "over_the_lowest_form_eV": {"r²SCAN": 0.0}}], "lowest_form_over_the_lowest_state_of_Nb_here_eV": {"r²SCAN": 0.0, "PBEsol": 0.0, "RPBE": 0.0}}, {"defect": "Nb in place of Cu, with one Cu vacancy", "searched": {"PET-MAD": {"starts": 20, "forms": 6, "paths": 27}, "r²SCAN": {"forms": 9, "paths": 2, "further_tops_looked_at": 2}}, "forms": [{"form": "A", "Nb": {"neighbours_A": {"Cu": [2.55, 2.55, 2.55, 2.55, 2.59, 2.59, 2.65, 2.65, 2.65, 2.65, 2.7]}, "next_atom_beyond_those_A": 3.37, "Voronoi_volume_A3": 13.7, "from_the_nearest_Cu_site_A": 0.19, "Bader_charge_e": 1.12, "moment_muB": 0.0}, "emptiest_Cu_site_before_it_was_emptied": {"neighbours_A": {"Cu": [2.53, 2.53, 2.53, 2.53, 2.53, 2.53, 2.53, 2.53, 2.53, 2.53, 2.53, 2.53]}, "next_atom_beyond_those_A": 3.58, "Voronoi_volume_A3": 11.4}, "nearest_atom_to_that_site_now_A": 2.34, "Nb_to_that_A": 2.34, "over_the_lowest_form_eV": {"r²SCAN": 0.0}}, {"form": "B", "Nb": {"neighbours_A": {"Cu": [2.59, 2.59, 2.59, 2.59, 2.6, 2.6, 2.6, 2.6, 2.6, 2.6, 2.61, 2.61]}, "next_atom_beyond_those_A": 3.55, "Voronoi_volume_A3": 12.4, "from_the_nearest_Cu_site_A": 0.02, "Bader_charge_e": 1.1, "moment_muB": 0.0}, "emptiest_Cu_site_before_it_was_emptied": {"neighbours_A": {"Cu": [2.53, 2.53, 2.53, 2.53, 2.53, 2.53, 2.53, 2.53, 2.53, 2.53, 2.53, 2.53]}, "next_atom_beyond_those_A": 3.58, "Voronoi_volume_A3": 11.4}, "nearest_atom_to_that_site_now_A": 2.45, "Nb_to_that_A": 4.36, "over_the_lowest_form_eV": {"r²SCAN": 0.03}}, {"form": "C", "Nb": {"neighbours_A": {"Cu": [2.59, 2.59, 2.6, 2.6, 2.6, 2.6, 2.6, 2.6, 2.6, 2.6, 2.6, 2.61]}, "next_atom_beyond_those_A": 3.56, "Voronoi_volume_A3": 12.4, "from_the_nearest_Cu_site_A": 0.01, "Bader_charge_e": 1.1, "moment_muB": 0.0}, "emptiest_Cu_site_before_it_was_emptied": {"neighbours_A": {"Cu": [2.53, 2.53, 2.53, 2.53, 2.53, 2.53, 2.53, 2.53, 2.53, 2.53, 2.53, 2.53]}, "next_atom_beyond_those_A": 3.58, "Voronoi_volume_A3": 11.4}, "nearest_atom_to_that_site_now_A": 2.48, "Nb_to_that_A": 6.68, "over_the_lowest_form_eV": {"r²SCAN": 0.04}}, {"form": "D", "Nb": {"neighbours_A": {"Cu": [2.59, 2.59, 2.59, 2.59, 2.6, 2.6, 2.6, 2.6, 2.6, 2.6, 2.62, 2.63]}, "next_atom_beyond_those_A": 3.55, "Voronoi_volume_A3": 12.4, "from_the_nearest_Cu_site_A": 0.03, "Bader_charge_e": 1.1, "moment_muB": 0.0}, "emptiest_Cu_site_before_it_was_emptied": {"neighbours_A": {"Cu": [2.53, 2.53, 2.53, 2.53, 2.53, 2.53, 2.53, 2.53, 2.53, 2.53, 2.53, 2.53]}, "next_atom_beyond_those_A": 3.58, "Voronoi_volume_A3": 11.4}, "nearest_atom_to_that_site_now_A": 2.4, "Nb_to_that_A": 5.03, "over_the_lowest_form_eV": {"r²SCAN": 0.06}}], "lowest_form_over_the_lowest_state_of_Nb_here_eV": {"r²SCAN": 1.08, "PBEsol": 1.19, "RPBE": 0.96}, "main_hops": [{"hop": 1, "between_forms": ["A", "A"], "atoms_that_move_A": [["Nb", 2.15]], "Nb_at_the_top": {"neighbours_A": {"Cu": [2.45, 2.45, 2.45, 2.45, 2.76, 2.77, 2.77, 2.77]}, "next_atom_beyond_those_A": 3.27, "Voronoi_volume_A3": 15.2, "Bader_charge_e": 1.15, "moment_muB": 0.0}, "top_over_its_two_ends_eV": {"r²SCAN": [0.59, 0.59]}, "top_over_the_lowest_form_eV": {"r²SCAN": 0.59}}, {"hop": 2, "between_forms": ["A", "B"], "atoms_that_move_A": [["Cu", 2.43]], "Cu_at_the_top": {"neighbours_A": {"Cu": [2.34, 2.34, 2.34, 2.34]}, "next_atom_beyond_those_A": 2.68, "Voronoi_volume_A3": 14.4, "Bader_charge_e": 0.05, "moment_muB": 0.0}, "top_over_its_two_ends_eV": {"r²SCAN": [0.7, 0.68]}, "top_over_the_lowest_form_eV": {"r²SCAN": 0.7}}], "lowest_route_in_any_direction": {"hops_in_a_repeat": 7, "repeat_A": 2.53, "highest_hop": 2, "migration_barrier_eV": {"r²SCAN": 0.7, "PBEsol": 0.71, "RPBE": 0.63}}}, {"defect": "Nb as an interstitial, or on a site beside an interstitial Cu atom", "not_calculated": "The learned potential put this defect's forms, and any routes that it found, over 1 eV above another's."}], "at_the_interface": [{"defect": "Nb on a site", "searched": {"PET-MAD": {"starts": 44, "forms": 28}, "r²SCAN": {"forms": 6}}, "forms": [{"form": "A", "Nb": {"height_A": -1.04, "neighbours_A": {"Cu": [2.58, 2.59, 2.61, 2.61, 2.63, 2.68, 2.73, 2.74, 2.78], "Ta": [2.63, 3.06, 3.14, 3.21]}, "next_atom_beyond_those_A": 3.44, "Voronoi_volume_A3": 14.1, "from_the_nearest_Cu_site_A": 0.12, "Bader_charge_e": 0.79, "moment_muB": -0.0}, "over_the_lowest_form_eV": {"r²SCAN": 0.0}}, {"form": "B", "Nb": {"height_A": -1.04, "neighbours_A": {"Cu": [2.57, 2.58, 2.59, 2.61, 2.62, 2.66, 2.75, 2.77, 2.78], "Ta": [2.67, 2.97, 3.09]}, "next_atom_beyond_those_A": 3.39, "Voronoi_volume_A3": 14.0, "from_the_nearest_Cu_site_A": 0.18, "Bader_charge_e": 0.78, "moment_muB": 0.0}, "over_the_lowest_form_eV": {"r²SCAN": 0.07}}, {"form": "C", "Nb": {"height_A": -1.06, "neighbours_A": {"Cu": [2.59, 2.6, 2.61, 2.62, 2.63, 2.67, 2.7, 2.71, 2.77], "Ta": [2.62]}, "next_atom_beyond_those_A": 3.08, "Voronoi_volume_A3": 14.1, "from_the_nearest_Cu_site_A": 0.15, "Bader_charge_e": 0.79, "moment_muB": 0.0}, "over_the_lowest_form_eV": {"r²SCAN": 0.08}}], "lowest_form_over_the_lowest_state_of_Nb_here_eV": {"r²SCAN": 0.0, "PBEsol": 0.0, "RPBE": 0.0}}, {"defect": "Nb in place of Cu, with one Cu vacancy", "searched": {"PET-MAD": {"starts": 292, "forms": 267, "paths": 541}, "r²SCAN": {"forms": 39, "paths": 14, "further_tops_looked_at": 16}}, "forms": [{"form": "A", "Nb": {"height_A": -1.03, "neighbours_A": {"Cu": [2.57, 2.6, 2.62, 2.62, 2.64, 2.65, 2.74, 2.75, 2.86], "Ta": [2.68, 2.9, 3.08]}, "next_atom_beyond_those_A": 3.42, "Voronoi_volume_A3": 14.2, "from_the_nearest_Cu_site_A": 0.14, "Bader_charge_e": 0.77, "moment_muB": 0.0}, "emptiest_Cu_site_before_it_was_emptied": {"height_A": -1.41, "neighbours_A": {"Cu": [2.41, 2.42, 2.43, 2.45, 2.46, 2.49, 2.5, 2.53, 2.62], "Ta": [2.53]}, "next_atom_beyond_those_A": 3.44, "Voronoi_volume_A3": 11.8}, "nearest_atom_to_that_site_now_A": 2.07, "Nb_to_that_A": 4.34, "over_the_lowest_form_eV": {"r²SCAN": 0.0}}, {"form": "B", "Nb": {"height_A": -1.02, "neighbours_A": {"Cu": [2.58, 2.6, 2.62, 2.62, 2.65, 2.68, 2.75, 2.76, 2.77], "Ta": [2.63]}, "next_atom_beyond_those_A": 3.06, "Voronoi_volume_A3": 14.2, "from_the_nearest_Cu_site_A": 0.1, "Bader_charge_e": 0.77, "moment_muB": -0.0}, "emptiest_Cu_site_before_it_was_emptied": {"height_A": -1.41, "neighbours_A": {"Cu": [2.41, 2.42, 2.43, 2.45, 2.46, 2.49, 2.5, 2.53, 2.62], "Ta": [2.53]}, "next_atom_beyond_those_A": 3.44, "Voronoi_volume_A3": 11.8}, "nearest_atom_to_that_site_now_A": 2.28, "Nb_to_that_A": 4.39, "over_the_lowest_form_eV": {"r²SCAN": 0.02}}, {"form": "C", "Nb": {"height_A": -1.02, "neighbours_A": {"Cu": [2.57, 2.59, 2.62, 2.63, 2.63, 2.65, 2.76, 2.77, 2.8], "Ta": [2.65, 2.98, 3.08]}, "next_atom_beyond_those_A": 3.34, "Voronoi_volume_A3": 14.2, "from_the_nearest_Cu_site_A": 0.23, "Bader_charge_e": 0.77, "moment_muB": 0.0}, "emptiest_Cu_site_before_it_was_emptied": {"height_A": -1.41, "neighbours_A": {"Cu": [2.42, 2.44, 2.44, 2.45, 2.47, 2.48, 2.49, 2.5, 2.63], "Ta": [2.54]}, "next_atom_beyond_those_A": 3.35, "Voronoi_volume_A3": 11.9}, "nearest_atom_to_that_site_now_A": 2.16, "Nb_to_that_A": 4.71, "over_the_lowest_form_eV": {"r²SCAN": 0.06}}, {"form": "D", "Nb": {"height_A": -1.02, "neighbours_A": {"Cu": [2.55, 2.56, 2.62, 2.64, 2.65, 2.71, 2.74, 2.78], "Ta": [2.63, 2.99, 3.03]}, "next_atom_beyond_those_A": 3.2, "Voronoi_volume_A3": 14.6, "from_the_nearest_Cu_site_A": 0.02, "Bader_charge_e": 0.7, "moment_muB": 0.0}, "emptiest_Cu_site_before_it_was_emptied": {"height_A": -1.41, "neighbours_A": {"Cu": [2.41, 2.42, 2.43, 2.45, 2.46, 2.49, 2.5, 2.53, 2.62], "Ta": [2.53]}, "next_atom_beyond_those_A": 3.44, "Voronoi_volume_A3": 11.8}, "nearest_atom_to_that_site_now_A": 2.26, "Nb_to_that_A": 2.63, "over_the_lowest_form_eV": {"r²SCAN": 0.15}}, {"form": "E", "Nb": {"height_A": -1.08, "neighbours_A": {"Cu": [2.53, 2.59, 2.59, 2.6, 2.65, 2.66, 2.68, 2.68], "Ta": [2.55]}, "next_atom_beyond_those_A": 3.01, "Voronoi_volume_A3": 14.6, "from_the_nearest_Cu_site_A": 0.23, "Bader_charge_e": 0.75, "moment_muB": 0.0}, "emptiest_Cu_site_before_it_was_emptied": {"height_A": -1.41, "neighbours_A": {"Cu": [2.41, 2.42, 2.43, 2.45, 2.46, 2.49, 2.5, 2.53, 2.62], "Ta": [2.53]}, "next_atom_beyond_those_A": 3.44, "Voronoi_volume_A3": 11.8}, "nearest_atom_to_that_site_now_A": 2.15, "Nb_to_that_A": 2.72, "over_the_lowest_form_eV": {"r²SCAN": 0.33}}, {"form": "F", "Nb": {"height_A": -1.0, "neighbours_A": {"Cu": [2.57, 2.57, 2.6, 2.61, 2.66, 2.72, 2.72, 2.73, 2.77], "Ta": [2.68, 2.98, 2.99]}, "next_atom_beyond_those_A": 3.32, "Voronoi_volume_A3": 14.0, "from_the_nearest_Cu_site_A": 0.22, "Bader_charge_e": 0.76, "moment_muB": 0.0}, "emptiest_Cu_site_before_it_was_emptied": {"height_A": -3.29, "neighbours_A": {"Cu": [2.45, 2.48, 2.51, 2.51, 2.53, 2.53, 2.54, 2.54, 2.54, 2.54, 2.6, 2.64]}, "next_atom_beyond_those_A": 3.49, "Voronoi_volume_A3": 11.5}, "nearest_atom_to_that_site_now_A": 1.94, "Nb_to_that_A": 3.93, "over_the_lowest_form_eV": {"r²SCAN": 0.61}}, {"form": "G", "Nb": {"height_A": -1.16, "neighbours_A": {"Cu": [2.54, 2.59, 2.59, 2.61, 2.62, 2.65, 2.72, 2.74], "Ta": [2.74, 2.93]}, "next_atom_beyond_those_A": 3.24, "Voronoi_volume_A3": 15.0, "from_the_nearest_Cu_site_A": 0.23, "Bader_charge_e": 0.8, "moment_muB": 0.0}, "emptiest_Cu_site_before_it_was_emptied": {"height_A": -3.12, "neighbours_A": {"Cu": [2.49, 2.5, 2.51, 2.53, 2.54, 2.54, 2.56, 2.57, 2.59, 2.61, 2.63, 2.63]}, "next_atom_beyond_those_A": 3.43, "Voronoi_volume_A3": 11.8}, "nearest_atom_to_that_site_now_A": 2.38, "Nb_to_that_A": 2.4, "over_the_lowest_form_eV": {"r²SCAN": 0.8}}], "main_hops": [{"hop": 1, "between_forms": ["D", "E"], "atoms_that_move_A": [["Cu", 2.59], ["Nb", 2.55]], "Nb_at_the_top": {"height_A": -1.12, "neighbours_A": {"Cu": [2.47, 2.47, 2.54, 2.79, 2.84, 2.88, 2.89], "Ta": [2.68, 2.8]}, "next_atom_beyond_those_A": 3.13, "Voronoi_volume_A3": 16.2, "Bader_charge_e": 0.74, "moment_muB": 0.0}, "top_over_its_two_ends_eV": {"r²SCAN": [1.12, 0.95]}, "top_over_the_lowest_form_eV": {"r²SCAN": 1.28}}, {"hop": 2, "between_forms": ["one that isn't listed", "one that isn't listed"], "atoms_that_move_A": [["Cu", 2.6], ["Cu", 2.43]], "Cu_at_the_top": {"height_A": -1.19, "neighbours_A": {"Cu": [2.37, 2.4, 2.43, 2.47, 2.55, 2.65], "Ta": [2.59, 2.96], "Nb": [2.61]}, "next_atom_beyond_those_A": 3.33, "Voronoi_volume_A3": 13.7, "Bader_charge_e": -0.31, "moment_muB": 0.0}, "top": "A saddle that converged only to 0.06 eV/Å.", "top_over_the_lowest_form_eV": {"r²SCAN": 1.28}}, {"hop": 3, "between_forms": ["G", "F"], "atoms_that_move_A": [["Cu", 2.54]], "Cu_at_the_top": {"height_A": -3.2, "neighbours_A": {"Cu": [2.31, 2.35, 2.36, 2.41, 2.64, 2.68, 2.79, 2.84], "Nb": [2.89]}, "next_atom_beyond_those_A": 3.27, "Voronoi_volume_A3": 14.4, "Bader_charge_e": -0.0, "moment_muB": 0.0}, "top_over_its_two_ends_eV": {"r²SCAN": [0.52, 0.71]}, "top_over_the_lowest_form_eV": {"r²SCAN": 1.32}}], "lowest_route_along_[-101]": {"hops_in_a_repeat": 19, "repeat_A": {"[-101]": 2.53, "[1-21]": 8.76}, "highest_hop": 3, "migration_barrier_eV": {"r²SCAN": 1.32, "PBEsol": 1.33, "RPBE": 1.09}}, "lowest_route_along_[1-21]": {"hops_in_a_repeat": 19, "repeat_A": {"[-101]": 2.53, "[1-21]": 8.76}, "highest_hop": 3, "migration_barrier_eV": {"r²SCAN": 1.32, "PBEsol": 1.33, "RPBE": 1.09}}}, {"defect": "Nb as an interstitial, or on a site beside an interstitial Cu atom", "not_calculated": "The learned potential put this defect's forms, and any routes that it found, over 1 eV above another's."}], "result": {"in the perfect crystal": {"carried_in_r²SCAN_by": "Nb in place of Cu, with one Cu vacancy", "activation_energy_eV": {"r²SCAN": 1.78, "PBEsol": 1.89, "RPBE": 1.59}}, "along [-101]": {"carried_in_r²SCAN_by": "Nb in place of Cu, with one Cu vacancy", "activation_energy_eV": {"r²SCAN": 1.78, "PBEsol": 1.89, "RPBE": 1.61}}, "along [1-21]": {"carried_in_r²SCAN_by": "Nb in place of Cu, with one Cu vacancy", "activation_energy_eV": {"r²SCAN": 1.78, "PBEsol": 1.89, "RPBE": 1.61}}, "segregation_energy_eV_negative_if_bound": {"r²SCAN": -0.82, "PBEsol": -0.77, "RPBE": -0.82}, "easiest_top_over_the_lowest_state_in_the_perfect_crystal_eV": {"r²SCAN": 0.96, "PBEsol": 1.12, "RPBE": 0.79}, "easiest_direction_less_the_perfect_crystal_eV": {"r²SCAN": 0.0, "PBEsol": 0.0, "RPBE": 0.02}, "agreement": "In r²SCAN, PBEsol and RPBE the difference is within 0.05 eV of zero.", "with_the_segregation_energy_counted": {"about": "That difference plus the segregation energy is the change in the activation energy of the flux of Nb, while it's dilute and in equilibrium with the perfect crystal. A strongly bound one soon fills its sites, and then gains less.", "easiest_direction_less_the_perfect_crystal_eV": {"r²SCAN": -0.82, "PBEsol": -0.77, "RPBE": -0.8}, "agreement": "The methods agree on the sign. In r²SCAN, PBEsol and RPBE that flux has a lower activation energy along the interface. They span 0.05 eV, or 6% of the largest."}, "log10_rates": {"about": "The common logarithm of (kT/h) exp(−E/kT), per second, with that activation energy as E. The prefactor is assumed, and entropies and correlation are left out, so it may be off by a few powers of ten.", "at_100_C": {"easiest direction": {"r²SCAN": -11.2, "PBEsol": -12.6, "RPBE": -8.9, "spread": 3.7}, "perfect crystal": {"r²SCAN": -11.2, "PBEsol": -12.6, "RPBE": -8.6, "spread": 4.0}}, "at_400_C": {"easiest direction": {"r²SCAN": -0.2, "PBEsol": -1.0, "RPBE": 1.1, "spread": 2.1}, "perfect crystal": {"r²SCAN": -0.2, "PBEsol": -1.0, "RPBE": 1.2, "spread": 2.2}}}}, "structures": {"of": "Nb in place of Cu, with one Cu vacancy, at the interface, relaxed in r²SCAN", "cell_A": [[7.5846, 4.379, 0.0], [-2.5282, 8.7579, 0.0], [0.9129, 1.7468, 23.9855]], "interface_at_z_A": 11.99, "symbols": "Ta Ta Ta Ta Ta Ta Ta Ta Ta Ta Cu Cu Cu Cu Cu Cu Cu Cu Cu Cu Cu Cu Cu Cu Ta Ta Ta Ta Ta Ta Ta Ta Ta Ta Ta Ta Ta Ta Ta Ta Ta Ta Ta Ta Ta Ta Ta Ta Ta Ta Ta Ta Ta Ta Cu Cu Cu Cu Cu Cu Cu Cu Cu Cu Cu Cu Cu Cu Cu Cu Cu Cu Cu Cu Cu Cu Cu Cu Cu Cu Cu Cu Cu Cu Cu Cu Cu Cu Cu Cu Cu Cu Cu Cu Cu Cu Cu Cu Cu Cu Cu Cu Cu Cu Cu Cu Cu Cu Cu Cu Cu Cu Cu Cu Cu Cu Cu Cu Cu Cu Cu Cu Cu Cu Cu Cu Cu Cu Cu Cu Cu Cu Cu Cu Cu Cu Nb", "lowest_form_A": [[3.62, 4.77, 20.0], [0.04, 10.9, 20.0], [2.33, 9.19, 20.1], [1.36, 6.51, 20.11], [0.34, 3.87, 20.05], [6.9, 5.65, 20.02], [3.34, 11.82, 20.03], [-0.98, 8.27, 20.04], [5.62, 10.02, 20.08], [4.63, 7.39, 20.05], [4.9, 8.84, 22.41], [6.29, 11.15, 22.4], [5.03, 13.2, 22.3], [6.22, 6.82, 22.32], [1.11, 6.77, 22.62], [0.08, 9.01, 22.3], [1.11, 2.26, 22.24], [7.39, 9.02, 22.46], [2.48, 8.84, 22.6], [1.38, 11.19, 22.22], [2.27, 4.45, 22.22], [3.82, 10.99, 22.42], [5.09, 4.63, 22.24], [3.55, 6.62, 22.31], [6.22, 7.86, 13.18], [5.22, 5.21, 13.06], [4.99, 12.19, 13.07], [3.94, 9.61, 13.24], [2.96, 6.94, 13.18], [1.88, 4.34, 13.16], [0.95, 1.69, 13.08], [1.61, 11.36, 12.89], [0.7, 8.7, 13.14], [-0.35, 6.09, 13.21], [0.3, 3.9, 15.45], [6.88, 5.65, 15.37], [-0.96, 8.29, 15.43], [5.61, 10.04, 15.51], [4.6, 7.39, 15.47], [3.59, 4.76, 15.39], [0.07, 10.9, 15.35], [3.31, 11.8, 15.37], [2.33, 9.16, 15.45], [1.32, 6.53, 15.47], [1.96, 4.34, 17.73], [0.95, 1.7, 17.7], [0.69, 8.72, 17.76], [-0.32, 6.08, 17.8], [6.25, 7.83, 17.77], [5.24, 5.2, 17.71], [1.69, 11.34, 17.71], [4.99, 12.22, 17.74], [3.97, 9.61, 17.79], [2.96, 6.97, 17.78], [5.33, 6.42, 0.51], [-1.0, 4.24, 0.6], [5.38, 10.85, 0.46], [6.61, 4.24, 0.4], [1.54, 4.22, 0.5], [0.27, 6.47, 0.61], [-0.95, 8.68, 0.38], [0.27, 2.05, 0.42], [2.83, 6.39, 0.56], [1.56, 8.66, 0.51], [2.83, 2.1, 0.34], [4.1, 8.61, 0.51], [2.83, 10.82, 0.42], [4.09, 4.25, 0.41], [6.64, 5.71, 2.52], [0.31, 3.51, 2.57], [-0.98, 5.72, 2.61], [5.38, 12.3, 2.5], [2.85, 3.53, 2.51], [1.56, 5.7, 2.6], [0.3, 7.93, 2.58], [1.6, 1.35, 2.48], [4.1, 5.7, 2.56], [2.82, 7.9, 2.57], [1.58, 10.11, 2.52], [5.34, 7.88, 2.6], [4.1, 10.09, 2.53], [5.38, 3.53, 2.49], [1.57, 7.18, 4.65], [2.84, 9.36, 4.62], [4.12, 2.81, 4.58], [2.85, 4.99, 4.62], [5.36, 9.35, 4.64], [4.13, 11.55, 4.58], [5.4, 4.98, 4.58], [4.09, 7.17, 4.64], [-0.95, 7.18, 4.64], [0.35, 0.61, 4.57], [6.64, 7.17, 4.61], [0.33, 9.38, 4.62], [1.61, 2.8, 4.59], [0.31, 4.98, 4.65], [2.84, 6.46, 6.71], [4.11, 8.62, 6.72], [2.86, 10.82, 6.64], [4.13, 4.27, 6.65], [6.66, 8.63, 6.7], [5.39, 10.8, 6.7], [6.68, 4.24, 6.62], [5.39, 6.44, 6.64], [0.34, 6.45, 6.71], [-0.93, 8.63, 6.7], [0.35, 2.08, 6.62], [1.6, 8.64, 6.73], [2.88, 2.08, 6.69], [1.61, 4.26, 6.69], [4.14, 5.75, 8.71], [5.43, 7.9, 8.76], [4.07, 10.08, 8.74], [2.86, 12.27, 8.64], [0.38, 3.53, 8.74], [-0.87, 5.72, 8.78], [5.36, 12.22, 8.78], [6.7, 5.71, 8.61], [1.64, 5.7, 8.81], [0.36, 7.92, 8.8], [1.59, 1.35, 8.71], [2.88, 7.89, 8.87], [1.61, 10.12, 8.81], [2.92, 3.55, 8.76], [5.46, 4.96, 10.56], [6.78, 7.06, 10.77], [1.75, 2.87, 10.82], [0.4, 4.89, 10.88], [-0.88, 7.32, 10.9], [5.34, 13.67, 10.76], [3.08, 4.96, 10.92], [1.53, 7.03, 10.96], [0.24, 9.52, 10.78], [4.28, 7.14, 10.94], [2.62, 9.2, 11.0], [3.61, 11.48, 10.9], [5.35, 9.52, 10.96]], "top_of_the_easiest_route_A": [[3.62, 4.77, 20.0], [0.04, 10.9, 20.0], [2.33, 9.19, 20.1], [1.36, 6.51, 20.11], [0.34, 3.87, 20.05], [6.9, 5.65, 20.02], [3.34, 11.82, 20.03], [-0.98, 8.27, 20.04], [5.62, 10.02, 20.08], [4.63, 7.39, 20.05], [4.9, 8.84, 22.41], [6.29, 11.15, 22.4], [5.03, 13.2, 22.3], [6.22, 6.82, 22.32], [1.11, 6.77, 22.62], [0.08, 9.01, 22.3], [1.11, 2.26, 22.24], [7.39, 9.02, 22.46], [2.48, 8.84, 22.6], [1.38, 11.19, 22.22], [2.27, 4.45, 22.22], [3.82, 10.99, 22.42], [5.09, 4.63, 22.24], [3.55, 6.62, 22.31], [6.28, 7.9, 13.18], [5.25, 5.28, 13.09], [5.02, 12.3, 13.15], [4.06, 9.67, 13.24], [2.96, 7.0, 13.23], [1.93, 4.38, 13.15], [0.93, 1.78, 13.1], [1.76, 11.41, 12.94], [0.72, 8.76, 13.11], [-0.27, 6.14, 13.18], [0.33, 3.92, 15.46], [6.9, 5.69, 15.4], [-0.93, 8.32, 15.44], [5.66, 10.07, 15.48], [4.6, 7.43, 15.45], [3.61, 4.78, 15.42], [0.09, 10.93, 15.36], [3.35, 11.82, 15.39], [2.34, 9.21, 15.46], [1.33, 6.56, 15.51], [1.97, 4.35, 17.74], [0.96, 1.72, 17.71], [0.7, 8.73, 17.77], [-0.31, 6.1, 17.8], [6.26, 7.84, 17.77], [5.25, 5.22, 17.72], [1.71, 11.36, 17.71], [5.0, 12.24, 17.74], [3.98, 9.62, 17.79], [2.97, 6.99, 17.79], [5.31, 6.4, 0.5], [-1.03, 4.22, 0.59], [5.35, 10.82, 0.46], [6.59, 4.22, 0.39], [1.52, 4.18, 0.49], [0.25, 6.44, 0.59], [-0.97, 8.65, 0.37], [0.25, 2.02, 0.4], [2.8, 6.36, 0.56], [1.54, 8.63, 0.51], [2.81, 2.07, 0.34], [4.08, 8.59, 0.52], [2.81, 10.8, 0.42], [4.06, 4.23, 0.4], [6.6, 5.67, 2.5], [0.27, 3.46, 2.55], [-1.03, 5.67, 2.59], [5.34, 12.26, 2.48], [2.82, 3.48, 2.5], [1.52, 5.64, 2.57], [0.25, 7.88, 2.55], [1.55, 1.31, 2.45], [4.06, 5.66, 2.56], [2.78, 7.85, 2.57], [1.54, 10.07, 2.51], [5.3, 7.84, 2.6], [4.06, 10.05, 2.54], [5.34, 3.49, 2.49], [1.5, 7.09, 4.6], [2.79, 9.3, 4.62], [4.08, 2.75, 4.58], [2.79, 4.93, 4.6], [5.3, 9.29, 4.67], [4.07, 11.49, 4.58], [5.34, 4.94, 4.57], [4.03, 7.12, 4.66], [-1.02, 7.11, 4.61], [0.28, 0.56, 4.53], [6.58, 7.1, 4.61], [0.26, 9.32, 4.56], [1.55, 2.73, 4.55], [0.24, 4.9, 4.62], [2.76, 6.39, 6.72], [4.0, 8.54, 6.82], [2.79, 10.69, 6.69], [4.07, 4.22, 6.62], [6.56, 8.53, 6.72], [5.32, 10.73, 6.72], [6.61, 4.19, 6.58], [5.31, 6.39, 6.68], [0.24, 6.32, 6.65], [-1.02, 8.56, 6.62], [0.3, 2.0, 6.61], [1.46, 8.53, 6.58], [2.83, 2.0, 6.64], [1.53, 4.16, 6.62], [4.07, 5.72, 8.77], [5.36, 7.83, 8.84], [4.2, 10.06, 8.86], [2.86, 12.21, 8.55], [0.33, 3.4, 8.74], [-0.92, 5.57, 8.82], [5.33, 12.22, 8.73], [6.64, 5.65, 8.63], [1.56, 5.55, 8.7], [0.18, 7.72, 8.64], [1.61, 1.27, 8.65], [2.22, 8.86, 8.79], [2.85, 3.49, 8.64], [5.54, 4.71, 10.6], [6.78, 6.89, 10.81], [5.47, 9.3, 10.96], [4.04, 11.36, 10.92], [1.8, 2.71, 10.79], [0.35, 4.68, 10.93], [-1.01, 7.11, 10.84], [5.46, 13.62, 10.77], [3.18, 4.77, 10.9], [0.32, 9.24, 10.59], [4.37, 7.07, 11.01], [2.83, 9.17, 11.1], [1.69, 11.16, 10.29], [1.64, 6.93, 10.86]]}, "notes_on_the_results": {"doubts": ["For Nb in place of Cu, with one Cu vacancy, at the interface: in this narrow cell it can travel through its periodic image, by a closed row of displaced atoms or by leaving a part of itself behind, which is no lone defect's route. Such forms, and the hops whose proposed paths do so, were set aside. "]}, "run_times": ["search for forms and paths on the learned potential PET-MAD, 25 runs (107 to 138 atoms): 2 to 3,282 s each on 8 vCPUs (AMD EPYC, AMD EPYC 9755, Intel Xeon).", "search for forms and paths on the learned potential PET-MAD, 3 runs (137 to 139 atoms): 1,487 to 7,751 s each on 16 vCPUs (AMD EPYC 9755, Intel Xeon 6975P-C, Intel Xeon Platinum 8488C).", "force constants on the learned potential PET-MAD, from which DFT's optimiser starts, 21 runs (137 to 138 atoms): 64 to 388 s each on 8 vCPUs (AMD EPYC 9755).", "r²SCAN relaxations of forms, paths and saddles in the DFT code, 28 runs (137 to 138 atoms): 16 to 502 s each on one H100.", "r²SCAN single point, with a search for lower electronic states, in the DFT code, 20 runs (107 to 138 atoms): 27 to 59 s each on one H100.", "PBEsol stresses of the perfect crystal, for its lattice, in the DFT code (1 atoms): 4 s on 16 vCPUs (AMD EPYC).", "PBEsol single point, with a search for lower electronic states, in the DFT code, 9 runs (107 to 138 atoms): 20 to 29 s each on one H100.", "RPBE stresses of the perfect crystal, for its lattice, in the DFT code (1 atoms): 5 s on 16 vCPUs (AMD EPYC).", "RPBE single point, with a search for lower electronic states, in the DFT code, 9 runs (107 to 138 atoms): 21 to 38 s each on one H100.", "r²SCAN single point, with a search for lower electronic states, in the DFT code (138 atoms): 64 s on one H200.", "PBEsol single point, with a search for lower electronic states, in the DFT code (138 atoms): 25 s on one H200.", "RPBE single point, with a search for lower electronic states, in the DFT code (138 atoms): 27 s on one H200.", "r²SCAN relaxations of forms, paths and saddles in the DFT code, 13 runs (107 to 108 atoms): 287 to 1,207 s each on 8 vCPUs (AMD EPYC 9755).", "r²SCAN single point, with a search for lower electronic states, in the DFT code (108 atoms): 371 s on 16 vCPUs (AMD EPYC).", "PBEsol single point, with a search for lower electronic states, in the DFT code (108 atoms): 311 s on 8 vCPUs (AMD EPYC).", "RPBE single point, with a search for lower electronic states, in the DFT code (108 atoms): 339 s on 8 vCPUs (AMD EPYC)."]}